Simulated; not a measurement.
{"formula": "CaB12", "space_group": "Fm-3m", "property": "orbital make-up of the electronic states", "method": {"name": "r²SCAN, with Löwdin's projections of the states", "program": "our DFT code", "known_error": "In our tests on 61 crystals, our DFT code and VASP agreed within 0.05 eV on a centre and 1 point on a share nine times in ten, but another choice of orbitals often changes a share by 10 to 60% of itself, and typically moves a centre by 0.1 eV, or by 0.3 for an early metal's d and 0.7 for a metal's p."}, "notes": ["Our DFT code projects the states on free atoms' orbitals, made orthogonal by Löwdin's method, and our own script averages over energy, so counts and shares are approximate.", "A shell's centre is the mean energy of the middle 80% of its filled states, over all its element's atoms, and its marks are the means around their 10% and 90% points. Its count includes its share of the bonds, so a formally empty shell has one too.", "Energies are from the Fermi level, and states are counted down to −17 eV. A shell may have gaps between its marks, so its centre is a mean and needn't be a level. Weight in a distant band can pull a mark far out, and the centre too.", "Densities of states are of both spins, and are converged to about 5%, except beside narrow peaks and in dips. Those at the Fermi level are averaged over about 0.1 eV, so beside a steep edge they take in its tail.", "The rest of the states lies in shells that aren't named, such as most elements' outer s, or in no orbital, as between the atoms. Most metals' empty p shells aren't projected on, so their neighbours' counts and shares take in part of that weight.", "The empty d shell of Ca is projected on for the shares, and not for the counts.", "The d shell of Ca is wide enough to take in part of the neighbours' states, so its weight at the Fermi level can be too high."], "caution": "The crystal's structure or ground state is in some doubt; see the notes after the results.", "structure": {"cell": {"a": 7.507}, "sites": [["Ca", "4a", 0, 0, 0], ["B", "48i", 0.5, 0.1681, 0.1681]], "relaxed_in": "r²SCAN", "starting_structure": "a calculated one from the Open Quantum Materials Database"}, "values": {"filled_shells": {"B 2p": {"electrons_per_atom": 2.4, "centre_eV": -4.34, "lower_mark_eV": -10.2, "upper_mark_eV": -1.0}}, "states_at_the_fermi_level_per_eV_per_atom": 0.013, "mean_states_per_eV_per_atom_in_ranges_from_the_fermi_level": {"−1.5 to 0 eV": 0.32, "−0.3 to 0 eV": 0.03, "0 to 0.3 eV": 0.03, "0 to 1.5 eV": 0.061}, "shares_at_the_fermi_level_percent": {"B 2p": 79, "Ca 3d": 18, "the rest": 4}, "states_at_the_fermi_level_per_eV_per_atom_of_its_element": {"Ca 3d": 0.031, "B 2p": 0.011}}, "ground_state": {"method": "r²SCAN", "program": "our DFT code", "energy_above_hull_meV_per_atom": 112, "magnetic_order": "none"}, "notes_on_the_results": {"notes": ["Within 1.5 eV of the Fermi level the density of states, per eV and atom and averaged over about 0.1 eV, is highest (0.56) at −1.20 eV. It stays above half of that from −1.83 to −0.78 eV, which reaches beyond those 1.5 eV. Within 1.5 eV of the Fermi level it is lowest (0.009) at −0.05 eV.", "The remaining notes are on the crystal's structure and ground state.", "The ground state's bands, in r²SCAN, touch or overlap only slightly, and that functional can close a real gap."]}, "run_times": {"this_property": ["Our DFT code, r²SCAN single point with density of states, 2 runs (13 atoms, 7×7×7 k-mesh, 15×15×15 k-mesh for the density of states): 9 s each on 4 vCPUs (AMD EPYC).", "Of these, the runs added for the analysis of the shells (methods run: r²SCAN) used 36 vCPU-seconds.", "Of these, the runs added for the analysis of the Fermi level (methods run: r²SCAN) used 36 vCPU-seconds.", "A calculation may also rest on runs that weren't added for it."]}}